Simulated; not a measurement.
{"formula": "CdSbS2Cl", "space_group": "Pnma", "property": "lattice thermal conductivity", "of": {"temperature_K": 600}, "method": {"name": "the phonons' Boltzmann equation with three-phonon, four-phonon and isotope scattering, and wave-like tunnelling between branches, on forces from r²SCAN", "program": "The DFT code, phono3py 4.13 and FourPhonon 1.3, with our own scripts for the force constants", "known_error": "In our tests near 300 K, some in PBEsol, crystals that were too anharmonic for this method or had imaginary modes came out at 0.3 to 4 times the measured value."}, "notes": ["An element's sites are numbered in the order in which the structure lists them.", "Wavevectors q are in the reciprocal axes of the conventional cell.", "The values leave out spin–orbit coupling.", "The remaining notes are on the crystal's structure and ground state.", "The gap in r²SCAN is typically 20 to 30% too narrow, by our tests."], "caution": "Some of these results are doubtful; see the notes after them.", "values": {"conductivity_W_per_m_K": null}, "structure": {"cell": {"a": 9.689, "b": 3.923, "c": 12.589}, "sites": [["Cd", "4c", -0.0029, 0.25, 0.2321], ["Sb", "4c", 0.316, 0.25, 0.9654], ["S", "4c", 0.0516, 0.25, 0.6104], ["S", "4c", 0.2392, 0.25, 0.3324], ["Cl", "4c", 0.431, 0.25, 0.6084]], "relaxed_in": "r²SCAN", "starting_structure": "a measured one from the Crystallography Open Database"}, "ground_state": {"method": "r²SCAN", "program": "dft", "energy_above_hull_meV_per_atom": 0, "magnetic_order": "none"}, "notes_on_the_results": {"notes": ["The conductivity isn't settled, since at 600 K the calculated widths of its phonons are on average 18.0% of their frequencies, counting none as over 100%, and we trust this perturbation theory only up to 8%. The fitted force constants give no imaginary phonon.", "The solution itself came to 0.61 W/(m K), as a mean over directions. That and the figures below may be far off, and count as no values. In our tests, crystals that were too anharmonic mostly came out at 0.4 to 0.9 times their measured conductivities, but CuI at 4 times. The force constants were fitted to the forces in 70 randomly displaced supercells, with Born charges found by perturbation theory with r²SCAN.", "By direction, the solution came to 0.47 W/(m K) along a, 0.89 along b and 0.48 along c.", "The heat capacity is 1.70 MJ/(m³ K). In displacements as large as classical thermal motion's, the cubic forces are 27% of the harmonic ones. The strongest bonds set that figure, which says little of a loosely held atom. Over all the modes, most of which carry little heat, the phonons' widths are on average 18.0% of their frequencies. Four-phonon collisions make 26% of the scattering of those that carry the heat.", "Half of the heat is carried by phonons below 33 cm⁻¹, and nine tenths below 147, in a spectrum that reaches 338. Half is carried by free paths of over 4.1 nm, in modes that hold 0.94% of the heat capacity. Half is carried by phonons that are faster than 1.8 km/s, and half by those that live longer than 2.2 ps. These medians follow whichever modes still carry the heat, so more scattering can raise them.", "By frequency, in steps of 25 cm⁻¹ from zero, the shares of the heat are 36, 32, 12, 4, 2, 3, 2, 2 and 1%, with 4% above 225. By branch, counted from the lowest at each wavevector, the first 6 carry 25, 19, 10, 2, 4 and 4%, and the other 54 together 36%.", "These are the 8 modes with the largest shares of the heat on this mesh of 325 wavevectors, each with its number of equivalent wavevectors, its frequency, speed and lifetime, and their joint share: branch 1 at q = (0, 1/13, 0), ×2, 14 cm⁻¹, 2.2 km/s, 20 ps, 3.5%; branch 2 at q = (0, 1/13, 1/5), ×4, 17 cm⁻¹, 2.0 km/s, 12 ps, 3.1%; branch 1 at q = (1/5, 0, 0), ×2, 13 cm⁻¹, 1.9 km/s, 21 ps, 2.9%; branch 2 at q = (1/5, 0, 0), ×2, 13 cm⁻¹, 1.8 km/s, 23 ps, 2.9%; branch 3 at q = (0, 0, 1/5), ×2, 17 cm⁻¹, 3.1 km/s, 8.6 ps, 2.3%; branch 1 at q = (0, 0, 1/5), ×2, 10 cm⁻¹, 2.0 km/s, 21 ps, 2.2%; branch 1 at q = (1/5, 0, 1/5), ×4, 14 cm⁻¹, 1.6 km/s, 13 ps, 2.2%; branch 1 at q = (0, 1/13, 1/5), ×4, 16 cm⁻¹, 1.8 km/s, 10 ps, 2.1%. The modes nearest Γ also stand for the longer waves that the mesh misses, so their shares, and those of the lowest frequencies, depend on the mesh. The four-phonon rates are sampled at random, so the lifetime and share of a mode that is scattered mostly that way can be far off.", "It would be 20% higher without four-phonon scattering, the same with one isotope of each element, and the same by relaxation times, which treat every collision as resisting the flow. Tunnelling between modes gives 54% of it, or 0.33 W/(m K), which is left out of the shares of the heat above. Our own correction for the longest sound waves, which phono3py's mesh samples poorly, gives 7% of the conductivity. In grains of 100 nm, whose walls scatter every phonon, it is 0.58 W/(m K), or 95% as much. That includes 0.33 W/(m K) of tunnelling, which was calculated again with the walls' scattering added to the modes' widths. Of the heat in those grains, tunnelling aside, half is carried below 38 cm⁻¹ and nine tenths below 154, and the lowest three branches carry 49%. With tunnelling, the conductivity within such a grain is 0.44 W/(m K) along a, 0.86 along b and 0.45 along c. Tunnelling isn't calculated again for the mean values without four-phonon scattering and with one isotope of each element, but is held at 0.33 W/(m K).", "By the fitted force constants, the lowest optical mode at Γ is 27 cm⁻¹, moving the atoms mostly along b, with 94% of its kinetic energy on Sb; and the lowest mode of the waves that double the cell, at q = (0, 0, 1/2), is 26 cm⁻¹, moving the atoms mostly along a, with 36% of its kinetic energy on Cd, 35% on Sb, 19% on S (11% on S2) and 11% on Cl. Under 40 cm⁻¹ the fit can be off by tens of cm⁻¹, and can hide a weak instability. A mode can be low because its atoms are heavy, so these shares needn't show which atom is held most loosely.", "At 600 K its phonons are strongly damped. Heat then also shifts their frequencies, which is left out, and can change the value by a third or more.", "Its harmonic spectrum, by frozen waves, leaves it unsettled whether any mode is imaginary."]}, "run_times": {"this_property": ["Drawing of randomly displaced supercells: 2 s on 4 vCPUs (AMD EPYC).", "r²SCAN single point, 74 runs: from 13 s (60 atoms, 2×2×2 k-mesh) to 72 s (100 atoms, 12 k-points) on 16 vCPUs (AMD EPYC), summing to 34 min.", "r²SCAN DFPT permittivity and Born charges with their ground state (20 atoms, 40 k-points, further k-points of its own for the field's response): 80 s on 16 vCPUs (AMD EPYC).", "phono3py and FourPhonon, phonon Boltzmann transport with three-phonon scattering and randomly sampled four-phonon processes, after a fit of force constants to given forces (20 atoms, 325 three-phonon q-points): 3.8 min on 16 vCPUs (AMD EPYC).", "Together these used 10 vCPU-hours."]}}